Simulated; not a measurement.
{"formula": "CsIrCl6", "space_group": "R-3m", "property": "magnetic ordering temperature, exchange couplings and magnons", "method": {"name": "r²SCAN linear response, with a classical Monte Carlo", "program": "The DFT code and UppASD 6.0.2"}, "notes": ["These values belong to the calculated collinear order, which may well not be the real one, and another order would have others.", "The spins are turned slightly, with all the electrons free to relax, and the energy is mapped on E = −Σ J e·e over pairs of unit vectors, so a positive J favours parallel spins.", "The Curie–Weiss temperature is much rougher than an ordering temperature, and can have the wrong sign where couplings compete.", "A coupling's neighbours are the number of such pairs that an atom of its first site has, on average.", "The values leave out spin–orbit coupling.", "The remaining notes are on the crystal's structure and ground state.", "Without a U, r²SCAN+rVV10 can turn an insulating oxide or halide with moments into a metal.", "The magnetic orders were compared without spin–orbit coupling, which is strong on Ir, and can change which is lowest.", "r²SCAN+rVV10 can give a metal moments that are too large, or that the real one lacks, and can choose the wrong order."], "caution": "Some of these results are doubtful; see the notes after them.", "structure": {"cell": {"a": 6.66, "c": 17.992}, "sites": [["Cs", "3a", 0, 0, 0], ["Ir", "3b", 0, 0, 0.5], ["Cl", "18h", 0.1632, 0.8368, 0.4267]], "relaxed_in": "r²SCAN+rVV10", "starting_structure": "a calculated one from the Open Quantum Materials Database"}, "values": {"curie_temperature_K": 151, "mean_field_temperature_K": 203, "curie_weiss_temperature_K": 203, "model_keeps_the_order": true, "magnon_bandwidth_meV": 75, "spin_wave_stiffness_meV_Å2": 337, "exchange_stiffness_pJ_per_m": 1.2, "mean_spins_with_what_they_induce_μB": {"Ir": 2.0}, "chief_couplings": [{"pair": "Ir–Ir", "distance_Å": 6.66, "neighbours": 6, "J_meV": 6.82}, {"pair": "Ir–Ir", "distance_Å": 7.12, "neighbours": 6, "J_meV": 2.59}, {"pair": "Ir–Ir", "distance_Å": 11.54, "neighbours": 6, "J_meV": -0.22}, {"pair": "Ir–Ir", "distance_Å": 11.81, "neighbours": 12, "J_meV": -0.25}]}, "ground_state": {"method": "r²SCAN+rVV10", "program": "dft", "energy_above_hull_meV_per_atom": 41, "magnetic_order": "ferromagnetic"}, "notes_on_the_results": {"notes": ["An oxide or a halide without a gap is often a false metal, whose couplings can be far from the real crystal's.", "In this calculation it is a metal. The moment on Cl (0.16 μB) counts as induced, and not as a spin. Induced moments are by Hirshfeld's partitioning.", "All of one atom's couplings add up to: Ir +52.5 meV. The model fades them out between 12 and 24 Å, and each sum is of the faded ones, though the chief couplings are given whole.", "In the model this order is stable against every small turn, so no spiral, canting or other order lies lower.", "The magnons are from linear spin-wave theory without anisotropy. Their stiffness is the geometric mean of three principal values that run from 230 to 410 meV Å². The higher magnons would be broadened by the electrons' spin flips.", "The response is on a k-mesh of 432 points, with a smearing of 0.1 eV.", "A metal's distant couplings converge slowly. In our test on 142 metals of up to 16 atoms, by the force theorem, a k-mesh 1.5 times as fine, with the couplings faded out by 36 Å, changed the mean-field temperature by a median 1%. It changed those stiffnesses and magnon speeds that we would give as values by a median 3%, and one in ten by over 14%, and it reversed the order's stability against small turns in 9 of the metals.", "The remaining notes are on the crystal's structure and ground state.", "The Ir ions lie on a symmetry axis and, by a rough count from the net moment, may have their d level partly filled. Uniform strains that split it led to no clearly lower state, but no run started from a Jahn–Teller distortion that alternates from ion to ion. So r²SCAN+rVV10 could have missed a gap that needs such a distortion, or an order of the orbitals or charges.", "By the formula's charges, its Ir has four 5d electrons, and in an octahedron spin–orbit coupling usually leaves such an ion with no moment (J = 0). So the real crystal may well have no moments on Ir, and no order of them. In our tests K₂OsBr₆ and Ba₂YIrO₆ kept their moments even with the coupling, though both are really non-magnetic (Warzanowski et al., doi:10.1103/PhysRevB.108.125120, 2023; and Hammerath et al., arXiv:1707.06027, 2017)."]}, "run_times": {"this_property": ["r²SCAN single point (8 atoms, 4×4×4 k-mesh, spin-polarised, light settings): 19 s on 4 vCPUs (Intel Xeon).", "r²SCAN single point with exchange couplings (8 atoms, 432 k-points, spin-polarised): 5.2 min on 4 vCPUs (Intel Xeon).", "UppASD, classical Heisenberg Monte Carlo temperature scan with the model's ground state and spin waves (1 spin and 118 couplings per cell, supercells of some thousands of spins): 2.1 min on 2 vCPUs (AMD EPYC).", "Together these used 26 vCPU-minutes."]}}